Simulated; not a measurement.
{"formula": "Zr2Mn3Ir", "space_group": "R-3m", "property": "Bader charges", "method": {"name": "r²SCAN, with Bader's analysis of the density", "program": "our DFT code", "known_error": "In our tests on over 100 crystals, our DFT code's and VASP's mean charges of an element differed by 0.01 e in the median, and by about 0.3 e at most, in perchlorates, where our DFT code's match a calculation with all the electrons."}, "notes": ["A Bader charge is not an oxidation state: in a salt it's usually smaller, and in an alloy it also counts how the atoms share the space.", "Our own script averages the atoms' charges, and gives any maximum of the density on a bond between two like atoms of a non-metal or metalloid to those atoms.", "Electrons between the atoms, as in an electride, count as an atom's unless the density has a maximum there.", "The values leave out spin–orbit coupling.", "The remaining notes are on the crystal's structure and ground state.", "r²SCAN can give a metal moments that are too large, or that the real one lacks, and can choose the wrong order.", "r²SCAN's large moments on Mn made several metals' volumes over 5% too large in our tests."], "caution": "The crystal's structure or ground state is in some doubt; see the notes after the results.", "values": {"mean_charges_e": {"Zr": 1.39, "Mn": -0.19, "Ir": -2.23}, "mean_basin_volumes_Å3": {"Zr": 14.8, "Mn": 14.7, "Ir": 24.2}}, "structure": {"cell": {"a": 5.131, "c": 12.894}, "sites": [["Zr", "6c", 0, 0, 0.3746], ["Mn", "9d", 0.5, 0, 0.5], ["Ir", "3a", 0, 0, 0]], "relaxed_in": "r²SCAN", "starting_structure": "a calculated one from the Alexandria database"}, "ground_state": {"method": "r²SCAN", "program": "our DFT code", "energy_above_hull_meV_per_atom": 0, "magnetic_order": "ferrimagnetic", "kind_of_order_is_decided_in_this_method": false}, "notes_on_the_results": {"notes": ["The remaining notes are on the crystal's structure and ground state.", "The magnetic order is undecided, since the lowest states are too close to rank with confidence.", "In its magnetic order, a distortion strains the crystal by up to 1.7%, which is averaged out in the structure that is given."]}, "run_times": {"this_property": ["Our DFT code, r²SCAN single point with Bader charges (6 atoms, 1,024 k-points, spin-polarised): 41 s on 16 vCPUs (AMD EPYC)."]}}